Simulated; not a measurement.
{"formula": "Os", "space_group": "P6_3/mmc", "property": "relaxed structure and ground state", "method": {"name": "rVV10", "program": "VASP 6.6.1", "in_general": "The crystal is relaxed with density functional theory in VASP, a plane-wave PAW code, using rVV10, a nonlocal van der Waals functional, with spin. DFT starts from a learned potential's guess (PET-MAD or PET-OMat) where that lies near the starting structure, and from the starting structure too where the guess goes far. A few collinear magnetic orders are tried wherever a moment survives, and the relaxation keeps the starting symmetry unless such an order lowers it. All this is at 0 K, for perfectly ordered crystals, without zero-point energy, spin–orbit coupling or a Hubbard U. VASP gives the energies, forces and stresses, and our own optimiser moves the atoms and the cell, with the stress corrected for the finite cutoff."}, "values": {"volume_Å3_per_atom": 14.71, "density_g_per_cm3": 21.48, "formation_energy_eV_per_atom": 0.0, "band_gap_eV": 0.0, "magnetic_order": "none"}, "structure": {"cell": {"a": 2.781, "c": 4.392}, "sites": [["Os", "2c", "1/3", "2/3", 0.25]], "relaxed_in": "rVV10", "starting_structure": "a measured one from the Crystallography Open Database", "before_relaxation": {"space_group": "P6_3/mmc", "cell": {"a": 2.734, "c": 4.32}, "sites": [["Os", "2c", "1/3", "2/3", 0.25]]}}, "measured": ["Measured at an unlisted temperature: a = 2.734 Å and c = 4.320 Å (Zapiski Vserossijskogo Mineralogicheskogo Obshchestva 127, 41, 1998; COD 9017843). The relaxed volume is 5.2% larger."], "notes_on_the_results": {"notes": ["Relaxed Os: space group P6_3/mmc, 2 atoms in the primitive cell, 14.71 Å³ per atom, 21.48 g/cm³", "Neighbours: Os has 12 Os (6 at 2.72 and 6 at 2.78 Å) [anticuboctahedron].", "Formation energy: 0.000 eV per atom, from hcp Os (space group P6_3/mmc).", "Magnetism: no moments. No lower state came from starting with parallel or opposed spins.", "Band gap (rVV10): none, so it is a metal. The density of states at the Fermi level, averaged over about 0.1 eV, is 0.63 per eV per atom."]}, "run_times": {"this_calculation": ["VASP, rVV10 single point, 6 runs (light settings): from 15 s (2 atoms, 1,764 k-points) to 61 s (4 atoms, 882 k-points, spin-polarised) on 16 vCPUs, summing to 3.1 min.", "The learned potential PET-OMat, finite-difference Hessian to precondition DFT's relaxation, 2 runs (2 atoms): 8 to 9 s each on 4 vCPUs (AMD EPYC).", "VASP, rVV10 relaxation, 2 runs (2 atoms, 3 steps): 57 s (1,764 k-points) and 64 s (4,332 k-points) on 16 vCPUs (AMD EPYC).", "VASP, rVV10 single point with band energies (2 atoms, 1,764 k-points, bands at 300 k-points): 30 s on 16 vCPUs (Intel Xeon).", "Together these used 91 vCPU-minutes."]}}